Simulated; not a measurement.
{"step": "N–H → bare N + H in a nearby bond, in a cell of charge +1", "site": "a dangling bond on N, backed by two Si", "place": "0.1 Å into the Si from interface 2, Si(001) under Si₃N₄", "stack": "Si₃N₄ on Si(001)", "series": ["H that leaves one passivated site, to end in a nearby bond (at H132, a dangling bond on N, backed by two Si) in a stack of Si₃N₄ on Si(001), by the charge", "the step X–H → bare X + H in a nearby bond, in a cell of charge +1 (X is the site's own atom), at the dangling bonds in a stack of Si₃N₄ on Si(001)"], "model": "The clean cell has 253 atoms and is 11.5 × 11.5 Å in the plane. It repeats 19 Å of Si and 10 Å of amorphous Si₃N₄, with no vacuum. In the plane the Si has r²SCAN's lattice constant (a = 5.444 Å). The film is one small network of about 2.9 g/cm³, which stands in for the glass. 12% of its atoms are H, which its band edges and permittivity leave out. The channel's atoms with one, two and three bonds to N number 1, 6 and 2 at interface 1, and 2, 5 and 3 at interface 2. The cell has one twofold N atom and one fourfold N atom. The cell is one of 48 networks that were annealed by switching bonds under a model of springs, with 18 H atoms on chosen sorts of site. The learned potential PET-MAD relaxed the lowest, and r²SCAN chose among eight for a low energy, a clean gap, a small field in the channel and a usual density. The cell was aged until 47 anneals and pushes with PET-MAD proposed nothing that r²SCAN put 0.01 eV lower. r²SCAN then relaxed its atoms and its period. A real interface has many local structures, and this is only one.", "method": "Plane-wave PAW DFT in our DFT code, with waves that fade out about a cutoff of 510 eV and end at 561, the one k-point (¼, ¼, ¼) and 0.01 eV of Gaussian smearing. A model of springs sketched routes for this step, with its possible partners and the sides from which they meet. A learned potential followed those, and proposed 2 routes. The meta-GGA r²SCAN took a single point at each one's top, and relaxed the ends of each, with all atoms free in a fixed lattice. It ran a climbing-image nudged elastic band of five inner images on 2 of them, and the one with about the lowest top is given, with a preference for the named bonds and for low ends. The screened hybrid HSE06 then relaxed that route's ends and band again. The values in the double range-separated hybrid HISS are single points on HSE06's structures. A charge's periodic images are removed by this study's own solution of Komsa and Pasquarello's model for layered dielectrics. A band edge is the bulk's in the same functional, lined up by the potential in its layer. Every functional's start, top and end were solved with a search for lower electronic states. This is one step at one site of one model, and another mechanism can be lower. The energies have no vibrations, tunnelling or temperature.", "known_errors": "Against 10 measured activation energies of H₂'s reaction with dangling bonds and of the H's loss, with zero-point terms, HSE06 was 0.35 eV off on average (16% of their size). That missed our marks, but beat predicting no change between like cases. The others' mean misses were: HISS 0.36 eV (17%), r²SCAN 0.39 eV (18%). At the Si and Ge of a channel, its barriers counted from H₂ in the gas were on average 0.33 eV too low (21%), and its energies to free an H atom 0.48 eV too high (18%). Some of the measured barriers count from H₂ dissolved in the oxide, which could move that first error by 0.1 eV (6%) either way. Those are all in Si, SiGe, SiC or SiO₂, and no other material's, passivant's or step's energy was checked. This stack's HSE06 barrier for holes from Si into amorphous Si₃N₄, as a mean over its interfaces, is 0.43 eV (23%) under the median of 5 laboratories' measurements. This stack's HSE06 barrier for electrons from the valence edge of Si into amorphous Si₃N₄, as a mean over its interfaces, is 0.20 eV (6%) under one laboratory's measurement. At the nitride's K centre (a dangling bond on Si with three N behind it), HSE06 had the neutral's spin on that Si, as measured, at 6 of 6 sites, and the measured negative U at 2 of 6 sites (with no value at 1). The mean of its two levels was 1.22 eV too low (27% of the gap). This is no independent check. In 162 cases drawn at random, a wider search from another seed found a top over 0.1 eV lower in r²SCAN for 11, by up to 1.05 eV (65% of its barrier). In 124 cases, VASP's r²SCAN barrier on the same structures differed by 0.01 eV on average (0.9%).", "notes": ["In r²SCAN another route's end, with the products placed otherwise, lies 0.17 eV under this one's, so the barrier from there is that much higher.", "In r²SCAN throughout the step a carrier stays in the stack's own bands, or on atoms further from the site, so the reacting atoms have another charge than the cell's, and the energies have no correction.", "In HSE06 and HISS the start has a hole in the stack's own bands, or on atoms further from the site. Its energy then may depend on this thin cell, so no barrier or reaction energy uses it."], "conventions": "The reaction energy is the end's less the start's. Each is this route's own local minimum, with the reactants or the products side by side, and their lowest form can lie well under it. Atoms keep their numbers in the clean stack, but for added ones and the site's own H, which follow those, and z runs across the layers. Each near atom is given in one periodic image, so a bond may cross the cell's edge. An IAO charge is an atom's charge in our DFT code's intrinsic atomic orbitals. This thin cell's gap is wider than the bulk's, so it can hold a carrier on atoms that it would leave in a thick layer.", "bonds_in_HSE06": {"broken": ["Si2–Si11", "N131–H254"], "formed": ["Si2–H254", "Si11–H254"]}, "barrier_eV": {"r²SCAN": 2.46}, "reverse_barrier_eV": {"HSE06": 0.37, "HISS": 0.43, "r²SCAN": 0.36}, "reaction_energy_eV": {"r²SCAN": 2.1}, "eV over the neutral passivated site alone and a hole at the valence edge of Si": {"top": {"HSE06": 2.88, "HISS": 3.04}, "end": {"HSE06": 2.51, "HISS": 2.61}}, "paths": {"HSE06": {"distance_along_it_angstrom": [0.0, 0.92, 1.95, 3.07, 3.59, 4.68, 5.59], "uncorrected_energy_eV": [0.0, 0.15, 1.12, 1.47, 1.6, 2.59, 2.22], "lengths_angstrom": {"Si2–Si11": [2.4, 2.4, 2.37, 2.34, 2.33, 2.55, 3.02], "Si2–H254": [3.42, 3.34, 3.48, 3.3, 3.02, 2.04, 1.63], "Si11–H254": [2.95, 2.34, 1.99, 1.57, 1.54, 1.52, 1.65], "N131–H254": [1.01, 1.01, 1.15, 2.44, 2.44, 2.66, 3.0]}}, "r²SCAN": {"distance_along_it_angstrom": [0.0, 0.93, 1.89, 2.88, 3.46, 4.52, 5.45], "uncorrected_energy_eV": [0.0, 0.17, 1.16, 1.39, 1.54, 2.47, 2.1], "lengths_angstrom": {"Si2–Si11": [2.4, 2.4, 2.38, 2.35, 2.33, 2.55, 3.06], "Si2–H254": [3.39, 3.34, 3.46, 3.3, 2.98, 2.04, 1.63], "Si11–H254": [2.93, 2.33, 1.98, 1.59, 1.53, 1.52, 1.66], "N131–H254": [1.01, 1.02, 1.21, 2.36, 2.45, 2.65, 3.0]}}}, "hydrogen's_vibrations_in_r²SCAN": {"moving_atoms_with_all_others_held": ["H254"], "harmonic_modes_per_cm": {"start": [373, 1100, 3398], "top": ["372i", 536, 1966], "end": [505, 942, 1666]}, "zero_point_energy_to_add_eV": {"barrier": {"H": -0.147, "D": -0.104}, "reverse_barrier": {"H": -0.038, "D": -0.027}, "reaction_energy": {"H": -0.109, "D": -0.077}}}, "rates": {"about": "Estimates as (kT/h) exp(−barrier/kT), with any zero-point term above, and with no entropy or tunnelling. They are for atoms that already lie as at that end, so the supply of a reactant isn't in them. A barrier under 0.15 eV has none, nor has a path with no top between its ends, or an end that is held or that lies over a dip. The isotope ratio is from the harmonic partition functions of the modes above. An error of 0.1 eV is a factor of 18 at 125 °C, and of 6 at 400 °C.", "forward at 125 °C": {"log10_per_second": {"r²SCAN": -16.4}, "rate_over_that_with_D_for_every_moving_H": 3.8}, "forward at 400 °C": {"log10_per_second": {"r²SCAN": -4.2}, "rate_over_that_with_D_for_every_moving_H": 2.4}, "reverse at 125 °C": {"log10_per_second": {"HSE06": 8.7, "HISS": 8.0, "r²SCAN": 8.8}, "spread_in_decades": 0.8, "rate_over_that_with_D_for_every_moving_H": 1.5}, "reverse at 400 °C": {"log10_per_second": {"HSE06": 10.7, "HISS": 10.2, "r²SCAN": 10.7}, "spread_in_decades": 0.5, "rate_over_that_with_D_for_every_moving_H": 1.4}}, "electrons_in_HSE06": {"gap of Si, eV": 1.13, "start": {"iao_charges": {"H254": 0.31, "N131": -1.0, "Si2": 0.12, "Si11": -0.05}, "hirshfeld_spins": {"Si16": 0.02, "Si30": 0.02, "N247": 0.02, "Si9": 0.02}}, "top": {"iao_charges": {"H254": 0.02, "N131": -1.11, "Si2": 0.21, "Si11": 0.03}, "hirshfeld_spins": {"Si17": 0.12, "Si7": 0.1, "N131": 0.09, "Si16": 0.07}, "localised orbitals over the valence edge of Si": [{"eV": -0.16, "spin": "down", "filling": 0.0, "largest_shares": {"Si17": 0.12, "Si7": 0.09, "N131": 0.08, "Si16": 0.07}}]}, "end": {"iao_charges": {"H254": -0.09, "N131": -1.09, "Si2": 0.34, "Si11": 0.19}, "hirshfeld_spins": {"Si17": 0.14, "N131": 0.12, "Si7": 0.11, "Si195": 0.07}, "localised orbitals over the valence edge of Si": [{"eV": -0.11, "spin": "down", "filling": 0.0, "largest_shares": {"Si17": 0.13, "Si7": 0.1, "N131": 0.1, "Si195": 0.07}}]}}, "ends_in_HSE06": {"start": [{"atom": "H254", "bonds_angstrom": {"N131": 1.012}}, {"atom": "N131", "bonds_angstrom": {"H254": 1.012, "Si173": 1.716, "Si7": 1.781}, "bond_angles_degrees": [111.4, 116.0, 132.2]}, {"atom": "Si2", "bonds_angstrom": {"H120": 1.49, "Si10": 2.373, "Si11": 2.398, "Si3": 2.406}, "bond_angles_degrees": [101.2, 106.9, 109.3, 109.4, 113.4, 115.6]}, {"atom": "Si11", "bonds_angstrom": {"Si20": 2.397, "Si2": 2.398, "Si23": 2.401, "Si1": 2.539}, "bond_angles_degrees": [90.4, 103.7, 104.7, 109.1, 120.4, 121.7]}], "end": [{"atom": "H254", "bonds_angstrom": {"Si2": 1.626, "Si11": 1.652}, "bond_angles_degrees": [134.7]}, {"atom": "N131", "bonds_angstrom": {"Si173": 1.665, "Si7": 1.665}, "bond_angles_degrees": [130.4]}, {"atom": "Si2", "bonds_angstrom": {"H120": 1.485, "H254": 1.626, "Si10": 2.333, "Si3": 2.372}, "bond_angles_degrees": [90.1, 107.4, 110.2, 114.1, 114.6, 119.9]}, {"atom": "Si11", "bonds_angstrom": {"H254": 1.652, "Si20": 2.38, "Si23": 2.432, "Si1": 2.513}, "bond_angles_degrees": [99.3, 100.9, 106.0, 106.4, 109.1, 131.3]}]}, "near_atoms_in_HSE06_angstrom": {"start": {"H254": [-2.19, 0.04, -0.77], "Si11": [-0.14, -0.29, 1.33], "Si2": [0.55, 1.78, 0.33], "H120": [0.17, 1.96, -1.1], "N131": [-2.4, -0.94, -0.9], "Si1": [0.22, -2.49, 0.12], "N244": [1.77, -2.01, -0.55], "N249": [-0.01, -1.03, -2.68], "Si169": [1.62, -1.3, -2.1], "Si173": [-1.4, -1.79, -2.0], "Si23": [1.7, -0.18, 2.87], "Si20": [-2.09, 0.1, 2.68], "Si3": [2.94, 1.89, 0.53], "N246": [-0.75, -3.18, -1.23], "Si7": [-3.89, -1.4, -0.04], "Si10": [-0.11, 3.69, 1.57], "N243": [-2.78, 2.89, -1.15], "Si17": [-4.05, 0.44, 1.35], "H146": [1.21, 3.68, -2.19], "N210": [-2.42, -2.27, -3.26], "Si187": [-2.71, 2.69, -2.92], "Si8": [-4.11, 2.53, -0.07], "H124": [-4.14, -3.1, -1.54], "Si4": [0.28, 5.58, 0.21], "Si123": [-4.06, -2.63, -2.92], "Si195": [-5.79, -1.27, -1.49]}, "top, those over 0.1 Å from the start": {"H254": [0.0, 0.0, 0.0], "Si11": [-0.17, -0.27, 1.49], "Si2": [0.58, 1.91, 0.4], "N131": [-2.31, -1.05, -0.79], "Si1": [0.28, -2.7, 0.01], "N246": [-0.69, -3.27, -1.3], "Si7": [-3.78, -1.42, -0.1], "Si10": [-0.11, 3.79, 1.63], "H124": [-4.25, -3.11, -1.54]}, "end, those over 0.1 Å from the start": {"H254": [-0.01, 0.6, 0.22], "Si11": [-0.26, -0.54, 1.4], "Si2": [0.67, 2.07, 0.19], "H120": [0.25, 2.24, -1.23], "N131": [-2.34, -0.99, -0.81], "Si1": [0.25, -2.61, 0.08], "Si7": [-3.77, -1.43, -0.09], "H124": [-4.26, -3.09, -1.53]}}, "other_routes_in_r²SCAN": ["Its top lies 0.10 eV over the given one's."], "run_times": ["r²SCAN relaxation in our DFT code (253 atoms): 48 s on 16 vCPUs (AMD EPYC).", "r²SCAN single point with a search for lower states in our DFT code (253 atoms): 81 s on 16 vCPUs (AMD EPYC).", "sketches of the reaction's routes from a model of springs: 3 s on 2 vCPUs (Intel Xeon).", "searches for saddles and their ends with a learned potential, and not DFT (253 atoms): 18 s on one shared H100.", "r²SCAN single point in our DFT code, 2 runs (253 atoms): 124 to 184 s each on 16 vCPUs (AMD EPYC 9755, Intel Xeon Platinum 8259CL).", "r²SCAN relaxation of a reaction's end in our DFT code, 4 runs (253 atoms): 204 to 313 s each on 16 vCPUs (AMD EPYC 9755, Intel Xeon).", "r²SCAN elastic band in our DFT code, 2 runs (253 atoms): 3,143 to 3,230 s each on 16 vCPUs (AMD EPYC 9755, Intel Xeon).", "r²SCAN single point with a search for lower states in our DFT code, 3 runs (253 atoms): 14 to 16 s each on one H100.", "HSE06 single point with a search for lower states in our DFT code, 4 runs (253 atoms): 33 to 45 s each on one H100.", "HSE06 single point with a search for lower states in our DFT code (253 atoms): 26 s on one H200.", "HSE06 relaxation in our DFT code (253 atoms): 280 s on 16 vCPUs (AMD EPYC).", "HSE06 single point with a search for lower states in our DFT code (253 atoms): 389 s on 32 vCPUs (AMD EPYC).", "HSE06 relaxation of a reaction's end in our DFT code, 2 runs (253 atoms): 20 to 36 s each on one H100.", "HSE06 elastic band in our DFT code (253 atoms): 194 s on one H100.", "HISS single point with a search for lower states in our DFT code, 3 runs (253 atoms): 46 to 58 s each on one H100.", "HISS single point with a search for lower states in our DFT code (253 atoms): 376 s on 32 vCPUs (AMD EPYC).", "r²SCAN displacements of hydrogen in our DFT code, 3 runs (253 atoms): 271 to 360 s each on 16 vCPUs (AMD EPYC, Intel Xeon)."]}